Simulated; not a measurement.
{"formula": "ZnP3", "space_group": "Pmmn", "property": "Bader charges", "method": {"name": "r²SCAN, with Bader's analysis of the density", "program": "our DFT code", "known_error": "In our tests on over 100 crystals, our DFT code's and VASP's mean charges of an element differed by 0.01 e in the median, and by about 0.3 e at most, in perchlorates, where our DFT code's match a calculation with all the electrons."}, "notes": ["Sites are numbered by element in the order of the structure's list, and are given only where an element's atoms differ by 0.05 e or more.", "A Bader charge is not an oxidation state: in a salt it's usually smaller, and in an alloy it also counts how the atoms share the space.", "Our own script averages the atoms' charges, and gives any maximum of the density on a bond between two like atoms of a non-metal or metalloid to those atoms.", "Electrons between the atoms, as in an electride, count as an atom's unless the density has a maximum there."], "values": {"mean_charges_e": {"Zn": 0.67, "P": -0.22}, "charges_of_unlike_sites_e": {"P1": -0.31, "P2": -0.18}, "mean_basin_volumes_Å3": {"Zn": 14.3, "P": 20.0}}, "structure": {"origin_choice": 2, "cell": {"a": 4.195, "b": 7.269, "c": 4.863}, "sites": [["Zn", "2a", 0.25, 0.25, 0.0842], ["P", "2b", 0.25, 0.75, 0.1544], ["P", "4e", 0.25, 0.0022, 0.4044]], "relaxed_in": "r²SCAN", "starting_structure": "a calculated one from the Alexandria database"}, "ground_state": {"method": "r²SCAN", "program": "our DFT code", "energy_above_hull_meV_per_atom": 69, "magnetic_order": "none"}, "run_times": {"this_property": ["Our DFT code, r²SCAN single point with Bader charges (8 atoms, 600 k-points): 20 s on 4 vCPUs (AMD EPYC)."]}}